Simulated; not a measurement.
{"formula": "SrMn2Pt3", "space_group": "P6/mmm", "property": "relaxed structure and formation energy", "method": {"name": "r²SCAN", "program": "our DFT code", "known_error": "On magnetic metals in our tests, it missed measured formation enthalpies by 0.08 eV per atom and volumes by 2% on average. Its competing phases and elements may have used any of our builds. Put on one zero, their energies agreed within 0.13 meV per atom in nine of ten, but about one magnetic run in fifty ended in another state."}, "notes": ["A learned potential took the relaxation's first steps, and DFT finished it. No distortion of lower symmetry was looked for, except any that an order of spins or orbitals brings, so the crystal may be unstable against one.", "The values with spin–orbit coupling rest on a further run, with no atom moved and the spins started along c. All the others leave it out. In our tests on six compounds, our DFT code and VASP differed by 0.01 eV per atom on average in the coupling's effect on the formation energy.", "The hull is built from a list of measured and predicted phases of these elements, in the same method. Most of those were relaxed by a learned potential and then loosely by DFT, which in a few left the potential's cell as it was.", "In our tests the cohesive energies of 22 transition metals missed by 0.4 eV per atom on average, and a compound carries its elements' errors in proportion.", "The states at the Fermi level are averaged over about 0.1 eV.", "Our list of phases has no other structure of this formula, so none was compared.", "r²SCAN can give a metal moments that are too large, or that the real one lacks, and can choose the wrong order.", "r²SCAN's large moments on Mn made several metals' volumes over 5% too large in our tests."], "values": {"formation_energy_eV_per_atom": -0.732, "energy_above_hull_meV_per_atom": 75, "cohesive_energy_eV_per_atom": 4.95, "band_gap_eV": 0.0, "states_at_fermi_level_per_eV_per_atom": 0.53, "unenhanced_sommerfeld_coefficient_mJ_per_K2_per_mol_of_atoms": 1.26, "density_g_per_cm3": 11.54, "volume_Å3_per_atom": 18.78, "magnetic_order": "antiferromagnetic", "kind_of_order_is_decided_in_this_method": true, "net_moment_μB_per_formula_unit": 0.0, "formation_energy_with_spin_orbit_eV_per_atom": -0.708, "band_gap_with_spin_orbit_eV": 0.0, "states_at_fermi_level_with_spin_orbit_per_eV_per_atom": 0.51, "dimensions_of_bonding": 3, "is_polar": false, "nearest_neighbours_Å": {"Mn–Pt": 2.62, "Sr–Mn": 3.25}, "neighbours": {"Sr": "6 Mn at 3.25 Å, 12 Pt at 3.48 Å and 2 Sr at 4.11 Å", "Mn": "6 Pt at 2.62 Å, 3 Sr at 3.25 Å and 3 Mn at 3.25 Å", "Pt": "4 Mn at 2.62 Å, 4 Pt at 2.81 Å and 4 Sr at 3.48 Å [icosahedron]"}, "lowest_mixture_of_other_formulas": [{"formula": "MnPt", "space_group": "P4/mmm", "share_of_atoms": 0.667, "formation_energy_eV_per_atom": -0.76, "structure_is_from": "the Materials Project"}, {"formula": "SrPt", "space_group": "P6_3/mmc", "share_of_atoms": 0.333, "formation_energy_eV_per_atom": -0.902, "structure_is_by_analogy": true}], "energy_above_that_mixture_meV_per_atom": 75}, "structure": {"cell": {"a": 5.627, "c": 4.109}, "sites": [["Sr", "1a", 0, 0, 0], ["Mn", "2c", "1/3", "2/3", 0], ["Pt", "3g", 0.5, 0, 0.5]], "relaxed_in": "r²SCAN", "before_relaxation": {"source": "a calculated one from the Alexandria database", "space_group": "P6/mmm", "cell": {"a": 5.659, "c": 4.099}, "sites": [["Sr", "1a", 0, 0, 0], ["Mn", "2c", "1/3", "2/3", 0], ["Pt", "3g", 0.5, 0, 0.5]]}}, "notes_on_the_results": {"notes": ["The formation energy is relative to fcc Sr (ferromagnetic in r²SCAN, unlike the real metal; the moments lower that metal by about 8 meV per Sr atom), antiferromagnetic δ-Mn (lower in r²SCAN than its usual form) and fcc Pt."]}, "run_times": {"relaxation_and_ground_state": ["The learned potential PET-OMat, first guess at the structure, which DFT may not use (6 atoms): 9 s on 4 vCPUs (Intel Xeon).", "Our DFT code, r²SCAN single point, 10 runs (spin-polarised): from 8 s (6 atoms, 96 k-points) to 26 s (6 atoms, 972 k-points) on 4 vCPUs (Intel Xeon), summing to 2.4 min.", "Our DFT code, r²SCAN single point, 4 runs (12 atoms, spin-polarised, light settings): from 14 s (240 k-points) to 18 s (216 k-points) on 16 vCPUs (Intel Xeon), summing to 66 s.", "Our DFT code, r²SCAN relaxation, 5 runs (spin-polarised): from 7 s (6 atoms, 972 k-points, 4 steps) to 17 s (6 atoms, 441 k-points, 6 steps) on 16 vCPUs, summing to 57 s.", "Our DFT code, r²SCAN single point with band energies (6 atoms, 972 k-points, bands at 171 k-points, spin-polarised): 26 s on 16 vCPUs (Intel Xeon).", "Our DFT code, r²SCAN single point with density of states (6 atoms, 175 k-points, 1,400-point k-mesh for the density of states, spin-polarised): 31 s on 4 vCPUs (Intel Xeon).", "Our DFT code, r²SCAN+SOC single point with density of states (6 atoms, 175 k-points, 1,400-point k-mesh for the density of states): 30 s on 16 vCPUs (Intel Xeon).", "Together these used 60 vCPU-minutes."]}}